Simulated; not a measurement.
{"formula": "OsO3F2", "space_group": "P2_1/c", "property": "large polarons", "method": {"name": "r²SCAN+rVV10, by Fröhlich's model and Feynman's solution of it, from the band masses, the Born charges and the vibrations at Γ, with the response to a field in r²SCAN", "program": "dft", "known_error": "In our tests on six simple semiconductors and halides, the electrons' coupling lay within 20% of the value that follows from measurements in five (listed by Devreese, arXiv:cond-mat/0004497) and was half of it in CuCl (whose measured phonon we took from memory), and holes, edges of d or f bands and compounds of Pb, Bi or Po weren't tested."}, "notes": ["Spin–orbit coupling is left out. Where an edge is made of the levels of Os, other than s levels, it can change that carrier's mass severalfold, and the other values change with the mass.", "Masses are in electron masses, at the polar phonons' energy from each band edge, and α is the Fröhlich coupling. The model leaves out short-range forces, which can trap a carrier whatever its α.", "Here k is in the reciprocal vectors of the cell that is given.", "The remaining notes are on the crystal's structure and ground state.", "The gap in r²SCAN+rVV10 is typically 20 to 30% too narrow, by our tests."], "values": {"electron_frohlich_coupling": 5.46, "electron_polaron_binding_meV": 226, "electron_polaron_mass_m_e": null, "hole_frohlich_coupling": 7.82, "hole_polaron_binding_meV": null, "hole_polaron_mass_m_e": null, "mean_longitudinal_polar_phonon_meV": 38}, "structure": {"cell": {"a": 5.323, "b": 4.856, "c": 11.942, "beta": 98.97}, "sites": [["Os", "4e", 0.1982, 0.2219, 0.3664], ["O", "4e", 0.2453, 0.096, 0.9878], ["O", "4e", 0.3401, 0.581, 0.9044], ["O", "4e", 0.4033, 0.1305, 0.7903], ["F", "4e", 0.0481, 0.043, 0.2082], ["F", "4e", 0.1305, 0.6069, 0.1134]], "relaxed_in": "r²SCAN+rVV10", "starting_structure": "a calculated one from the Materials Project"}, "ground_state": {"method": "r²SCAN+rVV10", "program": "dft", "energy_above_hull_meV_per_atom": 0, "magnetic_order": "none"}, "notes_on_the_results": {"notes": ["ε∞ is 3.26 and ε₀ is 6.60, and 1/ε∞ − 1/ε₀, as a mean over directions, is 0.144. The longitudinal polar modes that screen most lie between 20 and 124 meV. One mean stands for them only roughly.", "Electrons, at the zone-boundary point k = (0.5, 0, 0): the conductivity mass is 3.2, and α uses ⟨√m⟩² = 3.7. Summed over the polar modes, α is 5.46, and with a mean phonon of 38 meV the length √(ħ/2mω) is 5.2 Å. The polaron is bound by 226 meV, and its mass is 26. With the band's anisotropy, the coupling is taken to add to the polaron's mass as α = 6.27 would in a round band. By direction and band, the masses run from about 1.8 to 9.2 or more, so one mass stands for them only roughly. The polaron's mass counts as no value, since at so strong a coupling it rises steeply with any error in α, and the carrier may trap itself.", "Holes, at a point near k = (0, 0.2, 0): the conductivity mass is 6.4, and α uses ⟨√m⟩² = 7.0. Summed over the polar modes, α is 7.82, and with a mean phonon of 38 meV the length √(ħ/2mω) is 3.8 Å. The polaron is bound by 356 meV, and its mass is 250. By direction and band, the masses run from about 3.7 to 14 or more, so one mass stands for them only roughly. The polaron's binding and mass count as no value, since so strongly coupled a carrier may well trap itself and hop, which a large polaron's model doesn't describe. At 0.69 Å⁻¹ from this edge the band is still within 0.05 eV of it, where even the heaviest fitted mass would put it 0.13 eV away. So the band is flatter along that way than the model takes it to be, or has another valley there, and these carriers' values are rough."]}, "run_times": {"this_property": ["r²SCAN+rVV10 finite-difference Γ-point phonons with their ground state (24 atoms, 50 k-points): 2.5 min on 16 vCPUs (Intel Xeon).", "r²SCAN DFPT permittivity and Born charges with their ground state (24 atoms, 50 k-points, further k-points of its own for the field's response): 25 s on 16 vCPUs (AMD EPYC).", "r²SCAN+rVV10 single point with band energies, 5 runs (24 atoms, 32 k-points): from 7 s (bands at 17 k-points) to 16 s (bands at 196 k-points) on 16 vCPUs (Intel Xeon), summing to 57 s.", "Together these used 63 vCPU-minutes."]}}